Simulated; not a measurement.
{"formula": "Cu2Ga2Te3S", "space_group": "C2", "property": "second-order optical susceptibility", "method": {"name": "r²SCAN perturbation theory to third order, for the electrons at low frequency with the ions held, on the structure from r²SCAN+rVV10", "program": "The DFT code, with our own scripts for the figures over directions", "known_error": "In our tests on CdTe, ZnGeP₂, GaAs and ZnO, whose gaps in r²SCAN are under 1.5 eV, the largest entries were 1.2, 1.2, 1.35 and 3.2 times those measured with infrared light (ZnO's by Zu et al., arXiv:2304.14532), and a smaller entry was far rougher."}, "notes": ["The response has local fields but no excitons, and keeps r²SCAN's own gap, which is about 0.8 eV on its k-mesh, though a mesh can miss the band edges.", "d is half of χ⁽²⁾, in Voigt's notation with x along a, y along b and z normal to both. Symmetry, and Kleinman's at low frequency, gives the entries that aren't listed, and all change sign in the inverted crystal.", "A powder's d is Kurtz and Perry's root mean square over orientations, which ignores phase matching. The largest d is a size, without its sign.", "Copper's filled 3d levels lie too high in r²SCAN, which often makes the gap far too narrow, so the electrons' response may be several times too large.", "The values leave out spin–orbit coupling.", "The remaining notes are on the crystal's structure and ground state.", "r²SCAN+rVV10 puts Cu's and Ag's filled d levels too high, so such a compound's gap is typically 0.6 to 1.1 eV too narrow, and can close."], "values": {"powder_d_pm_per_V": 106, "largest_d_with_pump_and_harmonic_polarised_alike_pm_per_V": 156, "light_polarised_for_that_d": "at θ = 42° from z and φ = 62° from x", "d_pm_per_V": {"d23": 93.6, "d14": 89.5, "d16": -81.1, "d22": 21.0}, "refractive_indices_for_light_polarised": {"at θ = 20° from z and φ = 0° from x": 3.244, "along b": 3.251, "at θ = 70° from z and φ = 180° from x": 3.308}, "miller_ratio_pm_per_V": 0.117}, "structure": {"cell": {"a": 12.885, "b": 5.837, "c": 5.816, "beta": 116.17}, "sites": [["Cu", "4c", 0.113, 0, 0.8357], ["Ga", "4c", 0.1194, 0.4545, 0.3866], ["Te", "2a", 0, 0.7312, 0], ["Te", "4c", 0.2495, 0.7221, 0.7656], ["S", "2b", 0, 0.2252, 0.5]], "relaxed_in": "r²SCAN+rVV10", "starting_structure": "a calculated one, made by putting other elements into a structure from the Materials Project or the Crystallography Open Database and relaxing it with the learned potential PET-OMat"}, "ground_state": {"method": "r²SCAN+rVV10", "program": "dft", "energy_above_hull_meV_per_atom": 29, "magnetic_order": "none"}, "notes_on_the_results": {"notes": ["Miller's ratio is the powder's d over the cube of the mean linear susceptibility. The run bounds its own numerical error at 0.24 pm/V in an entry of d."]}, "run_times": {"this_property": ["r²SCAN DFPT Raman tensors and χ⁽²⁾ with their ground state (8 atoms, 4×4×4 k-mesh, 9×9×9 k-mesh for the density and further k-points of its own for the field's response): 27 min on 16 vCPUs (AMD EPYC)."]}}